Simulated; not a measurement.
{"material": "amorphous Si₂₆Ge₂₅Te₂₅Se₂₄", "family": "selector and phase-change alloys", "design": {"base": "Ge", "second": "Te", "second_percent": 25, "third": "Si", "third_percent": 26, "fourth": "Se", "fourth_percent": 24}, "nominal_atomic_percent": {"Ge": 25.0, "Se": 24.0, "Si": 26.0, "Te": 25.0}, "method": "One cell of this glass, which learned potentials quenched from the melt and DFT then relaxed. One cell's values scatter about the glass's. The melts were cooled under a load, which was chosen to bring six trial glasses near their measured densities. So fast a quench leaves more disorder than a real glass has, and the composition may really crystallise or unmix. VASP then calculated the cells in r²SCAN+rVV10 at one k-point, without spin. A cell counts as relaxed if no force is over 0.15 eV/Å. A learned potential proposes how the ions follow a strain or a field, and directions in which it slides are pinned. That can leave one cell's modulus a fifth too high. The moduli are Voigt's averages, an upper bound. Neighbours are counted within 0.4 Å of the sum of their covalent radii but not across four-membered rings, and their means are over the atoms. The mean bond length averages each kind of bond's median. The formation energy is from the elements' crystals and molecules, whose runs had their own cutoff and k-meshes, with no correction. The electrons' responses are plain r²SCAN's. The spectrum is of independent electrons on a finer mesh, with the empty bands raised by HSE06's shift. Tauc's line is fitted where α is 100,000 to 400,000 per cm. The index is at 1550 nm, from that spectrum alone. The index leaves out the defects' absorption, below the Tauc gap or under 0.25 eV in r²SCAN. A nearly gapless cell's index can be a fifth from the others'.", "check_against_measurements": {"summary": "Against measurements on chalcogenide films and glasses, this method's mean error, and its root-mean-square error in a change, were: density 3% low and 4% (32 cases, and 1 with no value); Young's modulus 14% low and 20% (32 cases); index 7% high and 11% (18 cases); dielectric constant κ 4% high and 24% (8 cases, and 2 with no value); Tauc gap 22% low and 29% (27 cases). Over amorphous materials of all sorts, they were 1% high and 2% for 50 bond lengths, and 1% high and 13% for 53 coordination numbers. Between like materials the Tauc gap did no better than predicting no change. There were too few cases to judge dielectric constant κ. No formation energy or thermal conductivity was compared.", "properties": {"density": {"bar": "met", "least_change_taken_as_resolved": "10%"}, "Young's modulus": {"bar": "missed, with an error in a change of 20%, against a bar of 13% and 44% for predicting no change", "least_change_taken_as_resolved": "22%"}, "refractive index": {"bar": "missed, with an error in a change of 11%, against a bar of 3.5% and 22% for predicting no change", "least_change_taken_as_resolved": "13%"}, "mean bond length": {"bar": "missed, with an error in a change of 2.7% among films, against a bar of 2% and 22% for predicting no change", "least_change_taken_as_resolved": "4%"}, "mean coordination number": {"bar": "missed, with an error in a change of 13% (15% among films), against a bar of 10% and 69% for predicting no change", "least_change_taken_as_resolved": "17%"}}, "failed": {"Tauc gap, between like materials": "an error in a change of 29%, against a bar of 9% and 24% for predicting no change"}}, "atoms_in_the_cell": {"Ge": 25, "Se": 24, "Si": 26, "Te": 25}, "density_g_per_cm3": 4.297, "youngs_modulus_gpa": 30.029, "mean_coordination": 3.02, "mean_bond_length_angstrom": 2.483, "formation_energy_ev_per_atom": -0.07, "static_dielectric_constant": 12.153, "refractive_index": 3.129, "tauc_gap_ev": 1.234, "bulk_modulus_gpa": 20.327, "shear_modulus_gpa": 11.975, "electronic_dielectric_constant": 8.862, "hse06_gap_between_levels_at_gamma_ev": 1.034, "failures": [], "structure_from_the_learned_potential": {"cubic_cell_side_angstrom": 14.405, "positions_angstrom": {"Ge": [[0.295, 1.19, 8.864], [2.34, 10.021, 7.321], [2.165, 7.305, 12.86], [11.117, 5.314, 10.9], [14.299, 10.108, 6.708], [11.616, 6.942, 12.665], [3.596, 1.428, 8.127], [8.262, 6.15, 3.743], [10.296, 3.246, 12.181], [0.722, 3.095, 5.133], [14.05, 6.487, 12.632], [4.59, 4.992, 5.456], [4.016, 9.227, 2.227], [10.854, 9.21, 12.816], [10.479, 14.384, 8.286], [10.808, 5.911, 0.333], [10.146, 3.533, 0.227], [8.606, 10.511, 10.089], [6.91, 13.542, 7.56], [2.405, 5.899, 2.683], [9.565, 13.364, 0.742], [7.582, 0.618, 0.863], [13.26, 14.13, 4.483], [14.197, 4.764, 0.011], [0.078, 14.014, 6.9]], "Se": [[10.88, 0.362, 2.358], [7.314, 9.175, 8.643], [8.268, 3.385, 9.336], [11.206, 9.987, 0.667], [7.569, 10.415, 14.033], [1.191, 11.218, 11.995], [13.905, 12.111, 8.381], [5.992, 6.219, 8.76], [10.706, 13.839, 11.834], [4.597, 10.609, 12.535], [2.985, 12.691, 0.623], [3.49, 12.854, 9.658], [8.711, 11.959, 6.862], [4.838, 6.691, 2.171], [5.821, 0.452, 13.547], [5.543, 11.749, 6.633], [2.2, 8.871, 3.842], [8.314, 10.366, 3.238], [7.733, 7.259, 11.915], [10.567, 8.528, 5.805], [2.001, 8.997, 0.462], [6.501, 4.158, 13.94], [11.852, 3.131, 3.726], [5.692, 8.696, 5.318]], "Si": [[8.557, 9.385, 12.23], [3.116, 10.884, 10.804], [9.508, 13.178, 5.088], [11.794, 1.452, 11.644], [6.36, 2.371, 12.497], [6.109, 3.988, 9.109], [9.099, 0.067, 10.348], [8.532, 12.725, 2.949], [12.268, 5.345, 3.979], [8.358, 2.148, 11.253], [7.905, 7.183, 9.602], [9.032, 9.658, 1.224], [10.365, 6.385, 5.029], [3.513, 12.085, 7.502], [7.921, 3.05, 0.976], [11.542, 12.207, 7.838], [5.917, 6.697, 4.244], [11.704, 2.321, 1.556], [13.757, 1.021, 12.855], [0.871, 13.42, 1.283], [11.255, 8.282, 8.04], [13.765, 2.387, 0.393], [10.056, 6.392, 8.925], [10.837, 10.371, 9.183], [3.411, 8.582, 5.744], [2.644, 10.89, 13.69]], "Te": [[13.736, 8.089, 8.335], [12.134, 1.969, 9.122], [6.378, 14.081, 3.03], [12.937, 6.503, 1.821], [7.21, 12.753, 10.325], [2.415, 4.981, 0.014], [5.573, 2.896, 6.831], [13.384, 13.196, 14.035], [7.691, 3.607, 3.434], [0.34, 12.154, 3.355], [1.301, 1.484, 1.727], [9.832, 4.817, 6.911], [8.525, 7.079, 1.222], [1.585, 3.264, 7.841], [4.534, 3.172, 10.892], [11.775, 11.978, 5.252], [3.226, 3.497, 3.82], [14.292, 5.656, 5.377], [1.343, 0.971, 11.309], [2.644, 14.056, 6.113], [12.351, 10.526, 11.201], [9.737, 1.091, 6.045], [13.677, 4.825, 10.603], [2.948, 6.356, 6.901], [3.19, 8.815, 9.466]]}}, "structure_relaxed_by_dft": {"cubic_cell_side_angstrom": 14.341, "positions_angstrom": {"Ge": [[0.573, 0.771, 9.075], [2.21, 9.988, 7.136], [2.207, 7.061, 12.825], [11.05, 5.423, 10.93], [14.119, 10.161, 6.553], [11.548, 6.809, 12.961], [3.829, 1.261, 7.96], [8.194, 6.251, 3.532], [10.381, 3.272, 12.162], [0.782, 2.736, 5.522], [13.991, 6.332, 12.667], [4.577, 4.891, 5.478], [3.988, 8.968, 2.253], [10.838, 9.125, 12.814], [10.519, 0.05, 8.295], [10.651, 6.204, 0.899], [10.207, 3.784, 0.243], [8.589, 10.524, 9.997], [6.808, 13.533, 7.455], [2.274, 5.59, 2.743], [9.4, 13.317, 0.72], [7.479, 0.677, 0.808], [13.353, 13.883, 4.156], [14.205, 4.567, 0.076], [0.023, 0.063, 6.473]], "Se": [[10.591, 0.446, 2.346], [7.243, 9.212, 8.549], [8.336, 3.465, 9.337], [11.009, 9.94, 0.77], [7.547, 10.627, 13.801], [1.135, 11.146, 11.956], [13.851, 12.235, 8.175], [5.978, 6.216, 8.604], [10.718, 13.841, 11.899], [4.564, 10.466, 12.288], [3.081, 12.548, 0.55], [3.199, 12.837, 9.527], [8.575, 11.961, 6.708], [4.676, 6.413, 2.267], [5.702, 0.529, 13.448], [5.454, 11.647, 6.704], [2.051, 8.546, 3.754], [8.047, 10.495, 3.203], [7.625, 7.322, 11.817], [10.485, 8.557, 5.688], [2.053, 8.843, 0.381], [6.538, 4.19, 13.816], [11.906, 3.044, 3.741], [5.534, 8.646, 5.208]], "Si": [[8.558, 9.4, 12.15], [2.988, 10.837, 10.665], [9.44, 13.235, 5.021], [11.904, 1.47, 11.643], [6.367, 2.399, 12.397], [6.172, 3.986, 8.997], [9.145, 0.106, 10.352], [8.349, 12.817, 2.936], [12.305, 5.257, 3.993], [8.415, 2.186, 11.223], [7.831, 7.225, 9.512], [8.777, 9.715, 1.199], [10.319, 6.421, 4.868], [3.363, 12.069, 7.361], [8.002, 3.087, 0.883], [11.577, 12.244, 7.744], [5.87, 6.589, 4.274], [11.574, 2.334, 1.561], [13.819, 0.988, 12.941], [0.965, 13.185, 1.282], [11.155, 8.309, 7.926], [13.678, 2.246, 0.557], [9.992, 6.441, 8.879], [10.778, 10.409, 9.039], [3.272, 8.425, 5.653], [2.687, 10.758, 13.56]], "Te": [[13.644, 8.154, 8.229], [12.333, 1.878, 9.11], [6.244, 14.248, 3.044], [13.334, 6.319, 1.9], [7.213, 12.772, 10.269], [2.503, 4.781, 0.076], [5.743, 2.879, 6.715], [13.344, 13.056, 14.053], [7.718, 3.656, 3.324], [0.522, 11.822, 3.304], [1.289, 1.315, 1.874], [9.797, 4.904, 6.826], [7.793, 7.378, 1.133], [1.804, 3.069, 8.065], [4.575, 3.154, 10.752], [11.667, 11.984, 5.145], [3.229, 3.268, 3.953], [13.99, 5.184, 5.84], [1.605, 1.351, 11.781], [2.665, 14.046, 5.88], [12.29, 10.418, 11.063], [9.729, 1.177, 6.068], [13.594, 4.97, 10.441], [2.909, 6.244, 6.906], [3.125, 8.806, 9.287]]}}, "run_times": ["melt and quench on a learned NEP in LAMMPS, and an anneal on PET-MAD-S 1.6, 6 runs (100 atoms): 806 to 1,260 s each on 4 vCPUs (AMD EPYC, Intel Xeon).", "r²SCAN+rVV10 relaxation in VASP, 6 runs (100 atoms): 324 to 997 s each on 16 vCPUs (AMD EPYC, Intel Xeon).", "r²SCAN response to a field in VASP, 4 runs (100 atoms): 1,270 to 4,344 s each on 16 vCPUs (AMD EPYC, Intel Xeon).", "r²SCAN+rVV10 force constants in VASP, 4 runs (100 atoms): 414 to 634 s each on 16 vCPUs (AMD EPYC, Intel Xeon).", "r²SCAN+rVV10 elastic constants in VASP, 5 runs (100 atoms): 638 to 1,378 s each on 16 vCPUs (AMD EPYC, Intel Xeon).", "HSE06 levels in VASP, 4 runs (100 atoms): 153 to 209 s each on 16 vCPUs (AMD EPYC, Intel Xeon).", "r²SCAN optical spectrum in VASP, 4 runs (100 atoms): 499 to 812 s each on 16 vCPUs (AMD EPYC, Intel Xeon).", "r²SCAN+rVV10 elastic constants in VASP, with no result: 1,738 s on 16 vCPUs (AMD EPYC)."]}